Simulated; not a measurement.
{"formula": "WN2", "space_group": "Fd-3m", "property": "lattice thermal conductivity", "of": {"temperature_K": 600}, "method": {"name": "the phonons' Boltzmann equation with three-phonon, four-phonon and isotope scattering, and wave-like tunnelling between branches, on forces from r²SCAN", "program": "The DFT code, phono3py 4.13 and FourPhonon 1.3, with our own scripts for the force constants", "known_error": "In our tests near 300 K, some in PBEsol, crystals that were too anharmonic for this method or had imaginary modes came out at 0.3 to 4 times the measured value."}, "notes": ["Wavevectors q are in the reciprocal axes of the conventional cell.", "The values leave out spin–orbit coupling."], "caution": "Some of these results are doubtful; see the notes after them.", "values": {"conductivity_W_per_m_K": null}, "structure": {"origin_choice": 2, "cell": {"a": 8.504}, "sites": [["W", "8a", 0.125, 0.125, 0.125], ["N", "16c", 0, 0, 0]], "relaxed_in": "r²SCAN", "starting_structure": "a calculated one from the Materials Project"}, "ground_state": {"method": "r²SCAN", "program": "dft", "energy_above_hull_meV_per_atom": 166, "magnetic_order": "none"}, "notes_on_the_results": {"notes": ["The conductivity isn't settled, since at 600 K the calculated widths of its phonons are on average 43.8% of their frequencies, counting none as over 100%, and we trust this perturbation theory only up to 8%. Without four-phonon scattering, whose calculated rates are unsure once they are so high, the mean width would be 21.3%. The fitted force constants give no imaginary phonon.", "The solution itself came to 0.98 W/(m K), as a mean over directions. That and the figures below may be far off, and count as no values. In our tests, crystals that were too anharmonic mostly came out at 0.4 to 0.9 times their measured conductivities, but CuI at 4 times. The force constants were fitted to the forces in 78 randomly displaced supercells, with Born charges found by perturbation theory with r²SCAN.", "The heat capacity is 1.45 MJ/(m³ K). In displacements as large as classical thermal motion's, the cubic forces are 19% of the harmonic ones. The strongest bonds set that figure, which says little of a loosely held atom. Over all the modes, most of which carry little heat, the phonons' widths are on average 43.8% of their frequencies, and would be 21.3% without four-phonon scattering. Four-phonon collisions make 58% of the scattering of those that carry the heat.", "Half of the heat is carried by phonons below 195 cm⁻¹, and nine tenths below 750, in a spectrum that reaches 1244 and whose widest gap runs from 386 to 668. Half is carried by free paths of over 0.29 nm, in modes that hold 18% of the heat capacity. Half is carried by phonons that are faster than 4.4 km/s, and half by those that live longer than 0.07 ps. These medians follow whichever modes still carry the heat, so more scattering can raise them.", "By frequency, in steps of 100 cm⁻¹ from zero, the shares of the heat are 33, 18, 28, 7, 0, 0, 0 and 9%, with 5% above 800. By branch, counted from the lowest at each wavevector, the first 6 carry 7, 23, 5, 6, 7 and 10%, and the other 12 together 41%.", "These are the 8 modes with the largest shares of the heat on this mesh of 2,197 wavevectors, each with its number of equivalent wavevectors, its frequency, speed and lifetime, and their joint share: branch 2 at q = (9/13, 3/13, 1/13), ×48, 61 cm⁻¹, 4.4 km/s, 0.22 ps, 0.8%; branch 2 at q = (11/13, 3/13, 1/13), ×48, 64 cm⁻¹, 5.3 km/s, 0.15 ps, 0.8%; branch 2 at q = (6/13, 4/13, 2/13), ×48, 45 cm⁻¹, 3.6 km/s, 0.26 ps, 0.7%; branch 2 at q = (4/13, 2/13, 0), ×24, 32 cm⁻¹, 3.0 km/s, 0.77 ps, 0.6%; branch 1 at q = (11/13, 5/13, 1/13), ×48, 61 cm⁻¹, 4.5 km/s, 0.16 ps, 0.6%; branch 2 at q = (8/13, 6/13, 4/13), ×48, 46 cm⁻¹, 4.1 km/s, 0.19 ps, 0.6%; branch 2 at q = (9/13, 7/13, 3/13), ×48, 68 cm⁻¹, 4.7 km/s, 0.14 ps, 0.6%; branch 2 at q = (12/13, 4/13, 2/13), ×48, 84 cm⁻¹, 3.5 km/s, 0.27 ps, 0.6%. The modes nearest Γ also stand for the longer waves that the mesh misses, so their shares, and those of the lowest frequencies, depend on the mesh. The four-phonon rates are sampled at random, so the lifetime and share of a mode that is scattered mostly that way can be far off.", "It would be 152% higher without four-phonon scattering, the same with one isotope of each element, and 2% lower by relaxation times, which treat every collision as resisting the flow. The rise without four-phonon scattering is more than those collisions' share suggests, partly since it rests on modes with little other scattering, which are sampled coarsely. Tunnelling between modes gives 63% of it, or 0.62 W/(m K), which is left out of the shares of the heat above. In grains of 100 nm, whose walls scatter every phonon, it is 0.98 W/(m K), or 100% as much. That includes 0.62 W/(m K) of tunnelling, which was calculated again with the walls' scattering added to the modes' widths. Of the heat in those grains, tunnelling aside, half is carried below 195 cm⁻¹ and nine tenths below 750, and the lowest three branches carry 35%. Tunnelling isn't calculated again for the mean values without four-phonon scattering and with one isotope of each element, but is held at 0.62 W/(m K).", "By the fitted force constants, the lowest optical mode at Γ is 53 cm⁻¹, with 100% of its kinetic energy on N; and the lowest mode of the waves that double the cell, at L, is 11 cm⁻¹, moving the atoms mostly across the wavevector, with 80% of its kinetic energy on W and 20% on N. Under 40 cm⁻¹ the fit can be off by tens of cm⁻¹, and can hide a weak instability. A mode can be low because its atoms are heavy, so these shares needn't show which atom is held most loosely.", "At 600 K its phonons are strongly damped. Heat then also shifts their frequencies, which is left out, and can change the value by a third or more. The widths and the four-phonon share may be too high, and the conductivity too low, since the crystal has stiff bonds, with phonons up to 1244 cm⁻¹, and where such bonds swing, as in a molecular ion, this method can overstate four-phonon scattering.", "A separate calculation of its harmonic spectrum, by frozen waves, found no imaginary mode at its own wavevectors.", "The remaining notes are on the crystal's structure and ground state.", "The crystal's relaxation began in space group Pna2_1 with 12 atoms in the primitive cell, and ended within 0.03 Å of the higher symmetry of space group Fd-3m.", "Another structure of this formula, one from the Materials Project in space group P6_3/mmc, lies 59 meV per atom below the crystal.", "At its size, the gap in r²SCAN is typically 20 to 40% too narrow, by our tests, and can be under half the real one."]}, "run_times": {"this_property": ["Drawing of randomly displaced supercells: 1 s on 4 vCPUs (AMD EPYC).", "r²SCAN single point, 78 runs: from 6 s (18 atoms, 12 k-points) to 22 s (30 atoms, 9 k-points) on 4 vCPUs (AMD EPYC), summing to 18 min.", "r²SCAN single point, 4 runs: from 7 s (18 atoms, 36 k-points) to 15 s (30 atoms, 3×3×3 k-mesh) on 16 vCPUs (AMD EPYC), summing to 39 s.", "r²SCAN DFPT permittivity and Born charges with their ground state (6 atoms, 5×5×5 k-mesh, 8×8×8 k-mesh for the density and further k-points of its own for the field's response): 56 s on 4 vCPUs (AMD EPYC).", "phono3py and FourPhonon, phonon Boltzmann transport with three-phonon scattering and randomly sampled four-phonon processes, after a fit of force constants to given forces (6 atoms, 2,197 three-phonon q-points): 75 s on 16 vCPUs (AMD EPYC).", "Together these used 1.8 vCPU-hours."]}}